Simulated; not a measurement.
{"formula": "Mn2ScS4", "space_group": "P4_1", "property": "band gap", "method": {"name": "HSE06, without phonons or spin–orbit coupling", "program": "dft", "known_error": "In our tests on 44 magnetic insulators of 3d metals, HSE06 missed the measured gap, mostly an edge of absorption, by 0.7 eV on average, and was usually too wide."}, "notes": ["Whether the gap is direct is judged in the zone of the magnetic cell, which is twice as large as the crystal's primitive cell and folds its bands.", "HSE06 can hold up moments and open a false gap in a compound that is really a metal, as many with one d electron or a mixed valence are.", "The remaining notes are on the crystal's structure and ground state.", "r²SCAN can choose the wrong magnetic order, or give one to a crystal that really has none."], "caution": "The crystal's structure or ground state is in some doubt; see the notes after the results.", "values": {"band_gap_eV": 1.29, "gap_type": "indirect, but nearly direct", "least_direct_gap_eV": 1.3}, "structure": {"cell": {"a": 7.417, "c": 10.2}, "sites": [["Mn", "4a", 0.0072, 0.2461, 0], ["Mn", "4a", 0.2417, 0.7465, 0.1211], ["Sc", "4a", 0.2465, 0.4913, 0.7433], ["S", "4a", 0.0033, 0.7426, 0.7334], ["S", "4a", 0.0183, 0.2274, 0.7641], ["S", "4a", 0.2396, 0.4731, 0.9956], ["S", "4a", 0.2491, 0.5094, 0.4959]], "relaxed_in": "r²SCAN", "starting_structure": "a calculated one from the Alexandria database"}, "ground_state": {"method": "r²SCAN", "program": "dft", "energy_above_hull_meV_per_atom": 36, "band_gap_eV": 0.56, "magnetic_order": "antiferromagnetic", "kind_of_order_is_decided_in_this_method": false}, "notes_on_the_results": {"notes": ["The remaining notes are on the crystal's structure and ground state.", "The crystal's relaxation began in space group P4_122 with 28 atoms in the primitive cell, and didn't keep that symmetry.", "The magnetic order is undecided, since the runs disagree on how the lowest states rank.", "Against the structure on which the magnetic orders were first compared, the lowest one's relaxation strains the crystal by up to 2.6% and shifts atoms by up to 0.14 Å."]}, "run_times": {"this_property": ["HSE06 single point with band energies (56 atoms, 4 k-points, bands at 4 k-points, spin-polarised): 2.1 min on 32 vCPUs (Intel Xeon)."]}}